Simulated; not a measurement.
{"formula": "NaLa5Se8", "space_group": "I-4", "property": "electric field gradients and quadrupole couplings", "method": {"name": "r²SCAN+rVV10", "program": "dft", "known_error": "In our tests on 74 crystals, 83 quadrupole couplings of various elements lay typically 10% from the measured ones, and within 25% four times in five, though small ones can be far off."}, "notes": ["The gradients are for atoms at rest. Vzz is the tensor's principal value of largest size. A coupling is the size of eQVzz/h, for the isotope's tabulated quadrupole moment Q (Stone, IAEA, INDC(NDS)-0833, 2021). A site's number counts its element's sites in the structure's order.", "The remaining notes are on the crystal's structure and ground state.", "The gap in r²SCAN+rVV10 is typically 20 to 30% too narrow, by our tests."], "caution": "Some of these results are doubtful; see the notes after them.", "values": {"sites": {"Na": {"Vzz_1e21_V_per_m2": 0.55, "asymmetry": 0.0, "Vzz_axis": "along c", "isotope": "23Na", "quadrupole_coupling_size_MHz": 1.4, "highest_NQR_line_MHz": 0.698}, "La1": {"Vzz_1e21_V_per_m2": 3.32, "asymmetry": 0.0, "isotope": "139La", "quadrupole_coupling_size_MHz": 16.5, "highest_NQR_line_MHz": 3.54}, "La2": {"Vzz_1e21_V_per_m2": 5.99, "asymmetry": 0.39, "isotope": "139La", "quadrupole_coupling_size_MHz": 29.9, "highest_NQR_line_MHz": 6.3}, "Se1": {"Vzz_1e21_V_per_m2": 3.44, "asymmetry": 0.99}, "Se2": {"Vzz_1e21_V_per_m2": -4.21, "asymmetry": 0.18}}}, "structure": {"cell": {"a": 9.046, "c": 9.065}, "sites": [["Na", "2a", 0, 0, 0], ["La", "2c", 0, 0.5, 0.25], ["La", "8g", 0.1294, 0.2522, 0.6291], ["Se", "8g", 0.0736, 0.3246, 0.9522], ["Se", "8g", 0.0755, 0.1791, 0.3095]], "relaxed_in": "r²SCAN+rVV10", "starting_structure": "a calculated one, made by putting other elements into a structure from the Materials Project or the Crystallography Open Database and relaxing it with the learned potential PET-OMat"}, "ground_state": {"method": "r²SCAN+rVV10", "program": "dft", "energy_above_hull_meV_per_atom": 0, "magnetic_order": "none"}, "notes_on_the_results": {"notes": ["Where the asymmetry is near 1, Vzz's sign and axis say little."]}, "run_times": {"this_property": ["r²SCAN+rVV10 single point with electric field gradients (14 atoms, 96 k-points): 50 s on 4 vCPUs (Intel Xeon)."]}}